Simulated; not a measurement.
{"formula": "GeSiS4", "space_group": "I-4", "property": "surface energy and band edges", "of": {"face": "(1 0 1)", "terminations": ["half a plane of S, with S at 1.39 Å and Ge at 1.84 Å beneath it as cut", "half a plane of S, with S at 1.23 Å and Si at 1.72 Å beneath it as cut"]}, "method": {"name": "r²SCAN on a slab, with HSE06 for the band edges that are marked so", "program": "dft", "known_error": "In our tests on ten faces, ionisation energies were on average 0.4 eV off in HSE06 and 0.8 in r²SCAN, and up to 1.1 and 1.7 too low (MgO), and seven faces' affinities 0.3 and 0.4 eV off on average, and up to 0.9 and 1.2; the surface energy is untested."}, "notes": ["The band edges are the crystal's own, and leave out the face's states in the gap, which either side may hold.", "The cut leaves half of one plane on each side, and a face that ends in a whole plane can have very different values.", "The cut breaks 1.7 Ge–S (2.23 Å) and 1.7 Si–S (2.13 Å) bonds per nm², for the two new faces together.", "The slab's two sides differ, so its energy and stress are their means, and any pair of numbers is in the order of the terminations.", "The slab is bare and stoichiometric. A learned potential (PET-OMat) chose its cut and starting positions, from which r²SCAN relaxed it, with its middle held. A reconstruction may have been missed.", "The remaining notes are on the crystal's structure and ground state.", "The gap in r²SCAN is typically 20 to 30% too narrow, by our tests."], "caution": "Some of these results are doubtful; see the notes after them.", "structure": {"cell": {"a": 5.616, "c": 8.853}, "sites": [["Ge", "2a", 0, 0, 0], ["Si", "2c", 0, 0.5, 0.25], ["S", "8g", 0.223, 0.2591, 0.1288]], "relaxed_in": "r²SCAN", "starting_structure": "a calculated one from the Alexandria database", "slab": {"atoms": 60, "thickness_A": 23.7, "surface_cell": {"a": 5.62, "b": 10.48, "gamma": 90.0}}}, "values": {"mean_surface_energy_J_per_m2": 0.66, "ionisation_energy_eV": [6.79, 7.91], "electron_affinity_eV": [4.0, 5.11], "ionisation_energy_hse06_eV": [7.23, 8.43], "electron_affinity_hse06_eV": [3.66, 4.85], "filled_surface_states_above_valence_top_eV": 1.56, "empty_surface_states_below_conduction_bottom_eV": 0.33, "mean_tensile_surface_stress_averaged_over_directions_N_per_m": -0.2, "outer_atoms_move_out_from_slab_middle_A": [{"S": -0.17}, {"S": 0.09}]}, "ground_state": {"method": "r²SCAN", "program": "dft", "energy_above_hull_meV_per_atom": 9, "magnetic_order": "none"}, "notes_on_the_results": {"notes": ["Relaxing forms new S–S bonds of 2.17 Å.", "It moves S atoms by up to 1.2 Å, so the values are of a face that has rearranged, and may no longer end as it was cut.", "The face's states suggest that broken Ge–S and Si–S bonds are left dangling, and a face that rebonds can have a far lower energy and other band edges."]}, "run_times": {"this_property": ["The learned potential PET-OMat, first guess at the structure, which DFT may not use (6 atoms): 8 s on 4 vCPUs (AMD EPYC).", "The learned potential PET-OMat, screening and relaxations of candidate slabs, 3 runs (at most 128 atoms): from 57 s (1 face) to 3.3 min (13 faces) on 16 vCPUs, summing to 5.4 min.", "r²SCAN single point, 17 runs: from 11 s (48 atoms, 4 k-points, cell with vacuum) to 2.9 min (60 atoms, 60 k-points, cell with vacuum) on 16 vCPUs (AMD EPYC), summing to 13 min.", "r²SCAN single point, 8 runs: from 7 s (6 atoms, 112 k-points) to 50 s (48 atoms, 9 k-points, cell with vacuum) on 4 vCPUs, summing to 2.8 min.", "r²SCAN relaxation in a fixed cell, 2 runs (cell with vacuum): 56 s (24 atoms, 9 k-points, 9 steps) and 2.6 min (48 atoms, 6 k-points, 7 steps) on 4 vCPUs (Intel Xeon).", "r²SCAN relaxation in a fixed cell, 6 runs (cell with vacuum): from 26 s (36 atoms, 9 k-points, 4 steps) to 75 s (72 atoms, 9 k-points, 8 steps) on 16 vCPUs (AMD EPYC), summing to 4.9 min.", "r²SCAN single point with band energies, 4 runs (cell with vacuum): from 61 s (36 atoms, 16 k-points, bands at 38 k-points) to 92 s (60 atoms, 15 k-points, bands at 22 k-points) on 16 vCPUs (AMD EPYC), summing to 5.3 min.", "r²SCAN single point with band energies (6 atoms, 4×4×4 k-mesh, bands at 1 k-point): 5 s on 4 vCPUs (AMD EPYC).", "HSE06 single point with band energies (6 atoms, 4×4×4 k-mesh, bands at 2 k-points): 12 s on 16 vCPUs (Intel Xeon).", "HSE06 single point, 4 runs (cell with vacuum): from 3.6 min (24 atoms, 9 k-points) to 17 min (48 atoms, 4 k-points) on 16 vCPUs (AMD EPYC), summing to 32 min.", "Together these used 17 vCPU-hours.", "These runs were for 5 cuts of its faces together."]}}